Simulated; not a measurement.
{"formula": "LaVAs3", "space_group": "Pbcm", "property": "plasma frequency and Fermi velocity", "method": {"name": "r²SCAN", "program": "The DFT code and BoltzTraP2 26.3.1", "known_error": "In our tests on 28 metals, its plasma frequencies missed the measured ones by 13% in the median and were mostly too high, most of all in the magnets Fe and FeSn, at 1.7 and 2.6 times the measured."}, "notes": ["BoltzTraP2 interpolated the bands from 11109 irreducible k-points. The sums over the Fermi surface are at 300 K, without spin–orbit coupling. The plasma frequency is Drude's, unscreened. All electrons are taken to have one mean free path λ, which isn't calculated. Correlations that make electrons heavier are left out.", "These are the figures of the magnetic order that is given, and can change much with that order.", "The remaining notes are on the crystal's structure and ground state.", "r²SCAN can give a metal moments that are too large, or that the real one lacks, and can choose the wrong order."], "caution": "The crystal's structure or ground state is in some doubt; see the notes after the results.", "structure": {"cell": {"a": 12.844, "b": 5.754, "c": 5.682}, "sites": [["La", "4d", 0.1888, 0.0034, 0.25], ["V", "4c", 0.5789, 0.25, 0], ["As", "4c", 0.999, 0.25, 0], ["As", "4d", 0.2931, 0.5093, 0.25], ["As", "4d", 0.4289, 0.1092, 0.25]], "relaxed_in": "r²SCAN", "starting_structure": "a calculated one from the Alexandria database"}, "values": {"plasma_frequency_eV": 3.52, "rms_fermi_velocity_1e5_m_per_s": 5.23, "resistivity_times_mean_free_path_1e-16_ohm_m2": 24.1, "lowest_plasma_frequency_eV": 0.61, "highest_plasma_frequency_eV": 4.65, "resistivity_times_mean_free_path_along_best_axis_1e-16_ohm_m2": 15.7, "resistivity_times_mean_free_path_along_worst_axis_1e-16_ohm_m2": 525}, "ground_state": {"method": "r²SCAN", "program": "dft", "energy_above_hull_meV_per_atom": 70, "magnetic_order": "antiferromagnetic"}, "notes_on_the_results": {"notes": ["The plasma frequency is 4.65 eV along b, 3.91 along c and 0.61 along a, with a root mean square of 3.52. On their own k-mesh, these sums have 0.37 states per eV and atom at the Fermi level.", "The resistivity times λ is 15.7 × 10⁻¹⁶ Ω m² along b, 17.1 along c and 525 along a, with a harmonic mean of 24.1.", "The remaining notes are on the crystal's structure and ground state.", "Against the structure on which the magnetic orders were first compared, the lowest one's relaxation strains the crystal by up to 3.7% and shifts atoms by up to 0.04 Å."]}, "run_times": {"this_property": ["r²SCAN single point with band energies, 43 runs (20 atoms, 256 k-points, spin-polarised): from 2.8 min to 13 min (both of those: bands at 513 k-points) on 16 vCPUs, summing to 5.0 h.", "BoltzTraP2, band interpolation and Boltzmann transport, 5 runs (20 atoms, 18 bands): from 5 s (48 irreducible k-points) to 19 s (1,524 irreducible k-points) on 4 vCPUs (AMD EPYC), summing to 45 s.", "BoltzTraP2, band interpolation and Boltzmann transport, 2 runs (20 atoms, 18 bands): 66 s (4,104 irreducible k-points) and 7.8 min (11,109 irreducible k-points) on 32 vCPUs (AMD EPYC).", "Together these used 86 vCPU-hours."]}}